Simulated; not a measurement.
{"material": "amorphous Ge₄₈Se₅₂", "family": "selector and phase-change alloys", "design": {"base": "Ge", "second": "Se", "second_percent": 52, "third": null, "third_percent": 0, "fourth": null, "fourth_percent": 0}, "nominal_atomic_percent": {"Ge": 48.0, "Se": 52.0}, "method": "One cell of this glass, which learned potentials quenched from the melt and DFT then relaxed. One cell's values scatter about the glass's. The melts were cooled under a load, which was chosen to bring six trial glasses near their measured densities. So fast a quench leaves more disorder than a real glass has, and the composition may really crystallise or unmix. VASP then calculated the cells in r²SCAN+rVV10 at one k-point, without spin. A cell counts as relaxed if no force is over 0.15 eV/Å. A learned potential proposes how the ions follow a strain or a field, and directions in which it slides are pinned. That can leave one cell's modulus a fifth too high. The moduli are Voigt's averages, an upper bound. Neighbours are counted within 0.4 Å of the sum of their covalent radii but not across four-membered rings, and their means are over the atoms. The mean bond length averages each kind of bond's median. The formation energy is from the elements' crystals and molecules, whose runs had their own cutoff and k-meshes, with no correction. The electrons' responses are plain r²SCAN's. The spectrum is of independent electrons on a finer mesh, with the empty bands raised by HSE06's shift. Tauc's line is fitted where α is 100,000 to 400,000 per cm. The index is at 1550 nm, from that spectrum alone. The index leaves out the defects' absorption, below the Tauc gap or under 0.25 eV in r²SCAN. A nearly gapless cell's index can be a fifth from the others'.", "check_against_measurements": {"summary": "Against measurements on chalcogenide films and glasses, this method's mean error, and its root-mean-square error in a change, were: density 3% low and 4% (32 cases, and 1 with no value); Young's modulus 14% low and 20% (32 cases); index 7% high and 11% (18 cases); dielectric constant κ 4% high and 24% (8 cases, and 2 with no value); Tauc gap 22% low and 29% (27 cases). Over amorphous materials of all sorts, they were 1% high and 2% for 50 bond lengths, and 1% high and 13% for 53 coordination numbers. Between like materials the Tauc gap did no better than predicting no change. There were too few cases to judge dielectric constant κ. No formation energy or thermal conductivity was compared.", "properties": {"density": {"bar": "met", "least_change_taken_as_resolved": "10%"}, "Young's modulus": {"bar": "missed, with an error in a change of 20%, against a bar of 13% and 44% for predicting no change", "least_change_taken_as_resolved": "22%"}, "refractive index": {"bar": "missed, with an error in a change of 11%, against a bar of 3.5% and 22% for predicting no change", "least_change_taken_as_resolved": "13%"}, "mean bond length": {"bar": "missed, with an error in a change of 2.7% among films, against a bar of 2% and 22% for predicting no change", "least_change_taken_as_resolved": "4%"}, "mean coordination number": {"bar": "missed, with an error in a change of 13% (15% among films), against a bar of 10% and 69% for predicting no change", "least_change_taken_as_resolved": "17%"}}, "failed": {"Tauc gap, between like materials": "an error in a change of 29%, against a bar of 9% and 24% for predicting no change"}}, "atoms_in_the_cell": {"Ge": 48, "Se": 52}, "density_g_per_cm3": 4.739, "youngs_modulus_gpa": 31.587, "mean_coordination": 2.92, "mean_bond_length_angstrom": 2.501, "formation_energy_ev_per_atom": -0.132, "bulk_modulus_gpa": 22.462, "shear_modulus_gpa": 12.479, "failures": [], "structure_from_the_learned_potential": {"cubic_cell_side_angstrom": 13.91, "positions_angstrom": {"Ge": [[10.89, 0.027, 9.733], [10.006, 5.034, 1.048], [10.778, 4.977, 4.359], [3.548, 7.44, 6.267], [4.08, 2.308, 10.257], [12.036, 13.832, 7.427], [10.191, 2.577, 7.75], [4.633, 12.303, 0.39], [13.54, 11.652, 3.745], [11.745, 1.463, 3.552], [0.134, 4.136, 2.421], [5.374, 10.418, 7.284], [11.976, 10.092, 6.826], [5.838, 1.313, 6.709], [9.072, 8.528, 8.548], [8.619, 10.346, 5.509], [5.208, 12.188, 9.785], [9.116, 6.371, 11.348], [8.515, 0.771, 10.248], [2.163, 7.645, 11.651], [6.959, 13.257, 0.16], [6.537, 3.505, 12.562], [11.324, 6.855, 2.307], [0.26, 10.872, 9.852], [1.312, 13.749, 1.518], [2.795, 3.362, 6.46], [10.568, 6.277, 8.003], [10.947, 12.316, 13.532], [0.173, 12.057, 12.744], [6.052, 12.823, 3.581], [4.95, 2.407, 3.488], [3.423, 10.573, 12.88], [2.858, 5.259, 4.23], [10.328, 2.514, 11.897], [5.318, 7.794, 11.064], [8.611, 10.735, 10.924], [12.746, 3.115, 8.76], [11.899, 9.248, 13.478], [1.063, 4.115, 9.687], [10.309, 9.997, 3.71], [12.187, 1.966, 0.979], [0.387, 7.261, 8.522], [1.233, 7.888, 1.491], [7.129, 1.096, 12.3], [2.697, 10.714, 4.849], [4.58, 5.801, 0.76], [8.08, 5.286, 13.301], [2.055, 9.887, 8.199]], "Se": [[7.396, 6.906, 9.721], [8.509, 11.458, 13.511], [10.316, 0.821, 5.991], [0.207, 1.038, 13.695], [3.574, 0.434, 1.107], [9.92, 8.474, 12.16], [4.808, 9.332, 5.107], [4.854, 3.479, 0.324], [10.2, 0.83, 13.859], [2.79, 5.064, 8.267], [6.453, 7.059, 13.707], [2.302, 6.19, 13.791], [2.304, 12.217, 11.407], [0.721, 6.4, 3.438], [13.421, 11.977, 6.497], [3.699, 1.297, 8.142], [0.25, 6.117, 10.856], [12.815, 5.794, 7.188], [7.946, 2.503, 8.762], [0.341, 0.191, 3.692], [9.43, 4.573, 6.541], [1.376, 8.818, 6.068], [4.666, 6.476, 2.998], [11.903, 8.673, 4.925], [11.719, 4.0, 13.461], [7.578, 0.221, 2.311], [12.833, 3.465, 4.554], [2.076, 2.741, 11.385], [5.238, 3.606, 5.771], [9.966, 11.235, 7.269], [12.4, 1.51, 10.876], [0.165, 9.399, 11.939], [4.955, 0.403, 11.514], [9.647, 8.629, 1.906], [10.737, 5.112, 10.164], [5.536, 4.179, 10.478], [7.106, 12.217, 5.634], [1.068, 11.426, 1.087], [12.941, 7.168, 0.366], [9.458, 3.488, 2.811], [2.552, 3.286, 2.775], [13.899, 1.385, 7.491], [5.188, 11.027, 2.354], [4.051, 8.482, 8.575], [5.683, 10.265, 11.526], [7.621, 12.629, 9.305], [4.341, 0.225, 4.686], [3.134, 11.817, 7.106], [11.02, 11.837, 10.903], [12.421, 9.029, 8.901], [11.163, 12.108, 3.079], [7.719, 8.369, 6.467]]}}, "structure_relaxed_by_dft": {"cubic_cell_side_angstrom": 13.857, "positions_angstrom": {"Ge": [[10.906, 0.058, 9.497], [9.995, 5.193, 1.014], [10.654, 5.197, 4.523], [3.45, 7.291, 6.21], [4.077, 2.424, 10.316], [11.956, 0.159, 6.94], [9.897, 2.391, 7.192], [4.707, 12.145, 0.342], [13.694, 11.615, 3.939], [10.415, 1.851, 3.49], [13.736, 3.805, 2.657], [5.716, 10.059, 7.191], [12.052, 10.181, 6.851], [6.156, 1.384, 6.776], [9.152, 8.528, 8.502], [8.727, 10.316, 5.425], [4.761, 12.82, 9.664], [9.084, 6.434, 11.258], [8.501, 0.742, 10.082], [2.167, 7.434, 11.518], [6.986, 13.165, 0.058], [6.624, 3.527, 12.556], [11.381, 6.941, 2.252], [0.497, 10.948, 9.963], [1.475, 13.545, 1.709], [2.728, 3.27, 6.242], [10.513, 6.265, 8.031], [10.91, 12.141, 13.351], [0.111, 12.321, 12.835], [6.057, 12.7, 3.535], [4.894, 2.291, 3.508], [3.452, 10.469, 12.732], [2.733, 5.044, 4.202], [10.337, 2.476, 11.959], [5.185, 7.704, 11.047], [8.45, 10.716, 10.773], [12.614, 3.118, 8.677], [12.085, 9.231, 13.223], [0.946, 4.008, 9.617], [10.433, 10.092, 3.668], [12.119, 1.747, 1.207], [0.352, 7.287, 8.439], [1.292, 7.736, 1.634], [7.23, 1.128, 12.206], [2.901, 10.717, 4.922], [4.588, 5.722, 0.782], [8.09, 5.393, 13.227], [2.341, 9.892, 8.329]], "Se": [[7.379, 7.02, 9.672], [8.394, 11.292, 13.367], [8.765, 1.385, 5.27], [0.333, 0.87, 13.79], [3.692, 0.324, 1.169], [10.061, 8.511, 11.905], [4.855, 9.071, 5.05], [4.936, 3.42, 0.372], [10.198, 0.665, 13.801], [2.761, 4.788, 8.213], [6.409, 7.081, 13.763], [2.327, 6.097, 13.779], [2.314, 12.306, 11.426], [0.608, 6.164, 3.558], [13.628, 11.946, 6.614], [3.986, 1.124, 8.303], [0.213, 6.043, 10.778], [12.708, 5.809, 7.109], [7.891, 2.574, 8.697], [0.644, 0.124, 3.853], [9.209, 4.74, 6.553], [1.471, 8.911, 6.214], [4.544, 6.299, 3.061], [11.912, 8.714, 4.968], [11.701, 3.881, 13.62], [7.607, 0.116, 2.238], [12.272, 3.213, 4.692], [1.997, 2.695, 11.344], [5.236, 3.562, 5.775], [10.011, 11.361, 7.159], [12.339, 1.519, 10.855], [0.432, 9.27, 11.892], [4.912, 0.612, 11.696], [9.762, 8.759, 1.836], [10.61, 5.012, 10.143], [5.532, 4.272, 10.522], [7.033, 12.009, 5.61], [1.063, 11.302, 1.06], [13.006, 7.145, 0.331], [9.006, 3.946, 2.841], [2.418, 3.075, 2.741], [0.09, 1.371, 7.605], [5.264, 10.858, 2.311], [4.156, 8.197, 8.484], [5.448, 10.131, 11.164], [7.315, 12.664, 9.248], [4.433, 0.138, 4.732], [3.531, 11.716, 7.196], [10.875, 11.827, 10.792], [12.427, 9.052, 8.9], [11.321, 12.232, 3.271], [7.913, 8.248, 6.311]]}}, "run_times": ["melt and quench on a learned NEP in LAMMPS, and an anneal on PET-MAD-S 1.6, 6 runs (100 atoms): 841 to 1,242 s each on 4 vCPUs (AMD EPYC, Intel Xeon).", "r²SCAN+rVV10 relaxation in VASP, 6 runs (100 atoms): 510 to 1,017 s each on 16 vCPUs (AMD EPYC, Intel Xeon).", "r²SCAN response to a field in VASP, 3 runs (100 atoms): 1,156 to 1,528 s each on 16 vCPUs (AMD EPYC, Intel Xeon).", "r²SCAN+rVV10 force constants in VASP, 3 runs (100 atoms): 444 to 748 s each on 16 vCPUs (AMD EPYC).", "r²SCAN+rVV10 elastic constants in VASP, 6 runs (100 atoms): 583 to 904 s each on 16 vCPUs (AMD EPYC, Intel Xeon).", "HSE06 levels in VASP, 4 runs (100 atoms): 135 to 229 s each on 16 vCPUs (AMD EPYC, Intel Xeon).", "r²SCAN optical spectrum in VASP, 4 runs (100 atoms): 331 to 587 s each on 16 vCPUs (AMD EPYC, Intel Xeon).", "r²SCAN response to a field in VASP, with no result: 46 s on 16 vCPUs (Intel Xeon)."]}